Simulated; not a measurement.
{"formula": "NiPtSi2", "space_group": "P4mm", "property": "Bader charges", "method": {"name": "r²SCAN, with Bader's analysis of the density", "program": "our DFT code", "known_error": "In our tests on over 100 crystals, our DFT code's and VASP's mean charges of an element differed by 0.01 e in the median, and by about 0.3 e at most, in perchlorates, where our DFT code's match a calculation with all the electrons."}, "notes": ["Sites are numbered by element in the order of the structure's list, and are given only where an element's atoms differ by 0.05 e or more.", "A Bader charge is not an oxidation state: in a salt it's usually smaller, and in an alloy it also counts how the atoms share the space.", "Our own script averages the atoms' charges, and gives any maximum of the density on a bond between two like atoms of a non-metal or metalloid to those atoms.", "Electrons between the atoms, as in an electride, count as an atom's unless the density has a maximum there.", "The values leave out spin–orbit coupling."], "values": {"mean_charges_e": {"Ni": -0.27, "Pt": -1.38, "Si": 0.83}, "charges_of_unlike_sites_e": {"Si1": 0.92, "Si2": 0.73}, "mean_basin_volumes_Å3": {"Ni": 11.9, "Pt": 19.2, "Si": 10.6}}, "structure": {"cell": {"a": 3.288, "c": 4.829}, "sites": [["Ni", "1a", 0, 0, 0], ["Pt", "1b", 0.5, 0.5, 0.3342], ["Si", "1a", 0, 0, 0.525], ["Si", "1b", 0.5, 0.5, 0.8383]], "relaxed_in": "r²SCAN", "starting_structure": "a calculated one from the Alexandria database"}, "ground_state": {"method": "r²SCAN", "program": "our DFT code", "energy_above_hull_meV_per_atom": 127, "magnetic_order": "none"}, "notes_on_the_results": {"notes": ["The remaining notes are on the crystal's structure and ground state.", "The crystal lies 127 meV per atom above another structure of this formula, one built by analogy with a form of NiPtGe₂, in space group P2_1/m."]}, "run_times": {"this_property": ["Our DFT code, r²SCAN single point with Bader charges (4 atoms, 3,920 k-points): 28 s on 4 vCPUs (AMD EPYC)."]}}